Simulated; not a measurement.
{"formula": "Cs2Ni3PdF12", "space_group": "R-3m", "property": "Bader charges", "method": {"name": "r²SCAN+U (U = 2.4 eV on Ni), with Bader's analysis of the density", "program": "our DFT code", "known_error": "In our tests on over 100 crystals, our DFT code's and VASP's mean charges of an element differed by 0.01 e in the median, and by about 0.3 e at most, in perchlorates, where our DFT code's match a calculation with all the electrons."}, "notes": ["Sites are numbered by element in the order of the structure's list, and are given only where an element's atoms differ by 0.05 e or more.", "A Bader charge is not an oxidation state: in a salt it's usually smaller, and in an alloy it also counts how the atoms share the space.", "Our own script averages the atoms' charges, and gives any maximum of the density on a bond between two like atoms of a non-metal or metalloid to those atoms.", "The remaining notes are on the crystal's structure and ground state.", "In our tests on five chlorides and bromides, the gap in r²SCAN with a U was up to 1.5 eV too narrow. We have tested no fluoride, whose gap may be several eV too narrow.", "r²SCAN+U can choose the wrong magnetic order, or give one to a crystal that really has none."], "caution": "The crystal's structure or ground state is in some doubt; see the notes after the results.", "values": {"mean_charges_e": {"Cs": 0.95, "Ni": 1.53, "Pd": 1.86, "F": -0.69}, "charges_of_unlike_sites_e": {"F1": -0.62, "F2": -0.77}, "mean_basin_volumes_Å3": {"Cs": 37.2, "Ni": 8.6, "Pd": 10.6, "F": 14.0}}, "structure": {"cell": {"a": 7.281, "c": 18.194}, "sites": [["Cs", "6c", 0, 0, 0.3866], ["Ni", "9d", 0.5, 0, 0.5], ["Pd", "3a", 0, 0, 0], ["F", "18h", 0.1286, 0.8714, 0.9428], ["F", "18h", 0.1306, 0.8694, 0.1907]], "relaxed_in": "r²SCAN+U (U = 2.4 eV on Ni)", "starting_structure": "a calculated one from the Alexandria database"}, "ground_state": {"method": "r²SCAN+U", "program": "our DFT code", "energy_above_hull_meV_per_atom": 38, "magnetic_order": "ferrimagnetic", "kind_of_order_is_decided_in_this_method": false}, "notes_on_the_results": {"notes": ["The remaining notes are on the crystal's structure and ground state.", "The magnetic order is undecided, since the lowest states are too close to rank with confidence.", "A non-collinear magnetic order, of which none was calculated, is likely to be lower."]}, "run_times": {"this_property": ["Our DFT code, r²SCAN+U single point with Bader charges (18 atoms, 150 k-points, spin-polarised): 46 s on 16 vCPUs (Intel Xeon)."]}}